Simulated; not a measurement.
{"step": "AlH(CH3)2F* → AlH(CH3)2* + F*", "face": "Al₃Ti(110)", "about": "Part of a network of reactions for the thermal atomic layer deposition of Al3Ti on itself. The slab was cut from the crystal at rev-vdW-DF2's lattice (a = 3.833, c = 8.610 Å), and is 8.1 Å thick, with its lowest 57% of atoms held and Al outermost. In rev-vdW-DF2 it had the lowest surface energy of 23 endings of 9 low-index faces that aren't polar, each in its smallest cell, at chemical potentials midway between those of the film's equilibria with its two neighbouring solids. In rev-vdW-DF2's tests of this slab with Cl, CO and an adatom, a finer k-mesh than the energies' moved an energy of adsorption by up to 0.03 eV (1.9%), a wider cell (where the site was the same) by 0.007 eV (0.5%), and more held layers by 0.07 eV (4.5%), where the percentages are of those energies' mean size.", "method": "Plane-wave PAW DFT in our DFT code. rev-vdW-DF2 made the structures and vibrations, from starts that learned potentials proposed, and r²SCAN+rVV10, optB88-vdW and RPBE are single points on those structures. optB88-vdW is close kin to rev-vdW-DF2, so their agreement shows little, and RPBE has no dispersion, so it binds large fragments too weakly. A star marks what is adsorbed. Each fragment is alone in its cell on a clean face, where a film that grows is crowded and rough. Energies are electronic, with no zero-point energy unless they say so. The slab is Al66Ti18, with its lowest 48 atoms held, in a cell of 1.40 nm² by 25 Å, with a dipole correction. Its k-mesh is 2×2 shifted for structures and 3×3 shifted for energies, which are extrapolated from a Gaussian smearing of 0.2 eV. Each energy had a search for lower electronic states. rev-vdW-DF2's also tested for a magnet, and the other methods have spin only where it found one. Wavenumbers are with the slab held still, so by the reduced mass the stretch of a bond to one of its atoms is too low, by up to about half where that atom is much the lighter. Reactants and products are each at their lowest found, and apart, from runs that aren't among those timed here. For a metal complex that any cycle doses, a whole silane, H2, O2, O3 and N2O, that is only among the forms in which it lands from the gas. Atoms count as bonded within 1.22 times the sum of their covalent radii plus 0.1 Å, and hollows of different stacking aren't told apart.", "search": "The learned potential PET-MAD began 18 scans and 40 guesses with the bonds half made, and refined the lowest, which it also tried at 24 other places. Another learned potential climbed from 32 copies of the lowest tops. DFT tried 4 of the lowest paths, and a lower one may exist. Moves between sites and conformers are taken to be faster than the step. One calculator jumped between all these structures, which is the likely cause of any warning on its trajectory's energy.", "known_errors": ["Against 15 barriers of small molecules on Ru, Rh, Ir and NiAl, derived from measurements (three are those of functionals that match molecular beams, one of them RPBE), the mean absolute error was 0.41 eV (46% of the mean size) in rev-vdW-DF2, 0.50 (55%) in r²SCAN+rVV10, 0.35 (39%) in optB88-vdW and 0.16 (18%) in RPBE. On average rev-vdW-DF2 put the 7 from the gas 0.56 eV (77%) too low, the 5 splittings on the surface 0.29 eV (31%) too low and the 3 recombinations 0.28 eV (22%) too high. In rev-vdW-DF2, 29 differences between them of over 0.2 eV (0.87 on average) were 58% off, and 86% had the right sign. So rev-vdW-DF2 missed our pass mark (0.2 eV and 25%, with differences under 50% off and 85% right in sign). RPBE met it. Trends between faces are barely tested. No measured case had a halogen, a precursor or a large ligand, or was on Mo or a silicide.", "In all 26 whole reactions that were checked against tabulated enthalpies (of metal halides, carbonyls and RuO₄), all four methods put the way from the gaseous precursor to the film too far uphill, by a mean 1.6 to 1.9 eV a molecule (47% to 57% of the mean size). Their spread doesn't show this error, and how it's shared among the steps is unknown.", "A random 162 steps were searched again on PET-MAD alone, about three times as hard and from another seed. In rev-vdW-DF2 its top was over 0.1 eV lower (about 14% of a typical barrier) in 24, and that much higher in 11. Only 10 of the lower ones were converged saddles that lead to the products, and those were at most 0.5 eV lower.", "As a test of the program alone, VASP made r²SCAN+rVV10 single points on the same structures for 1099 steps of smaller fragments without spin. Its barriers differed from our DFT code's by a mean 0.004 eV (0.6% of their mean size), and by at most 0.03."], "outcome": "The top is a saddle that was converged on DFT's forces, with a negative curvature along its mode. DFT relaxations from its two sides gave the structures before and after it. Those could stop at 0.05 eV/Å, so either may be a shelf and no true minimum.", "top_above_the_reactants_eV": {"rev-vdW-DF2": 0.38, "r²SCAN+rVV10": 0.39, "optB88-vdW": 0.51, "RPBE": 0.71, "range": "0.33 eV, 66% of their mean size (0.13 eV without RPBE)"}, "reaction_energy_eV": {"rev-vdW-DF2": 0.33, "r²SCAN+rVV10": 0.25, "optB88-vdW": 0.48, "RPBE": 0.53, "range": "0.28 eV, 70% of their mean size (0.23 eV without RPBE)", "signs": "agree"}, "rates": {"about": "By transition-state theory, at kT/h over the highest in free energy of the top and the two sides, with no tunnelling, diffusion or count of equivalent paths. Where two fragments meet, a constant is per site, and is to be multiplied by both coverages. The adsorbate's atoms vibrate harmonically on a rigid slab, with imaginary modes and those under 50 cm⁻¹ raised to that, which understates the entropy of what is loosely bound.", "°C": [200, 300, 400], "forward": {"rev-vdW-DF2_zero_point_change_to_the_top_eV": -0.04, "rev-vdW-DF2_prefactor_over_the_top_at_300_°C_per_s": "1.1e+12", "log10_rate_constant_per_s": {"rev-vdW-DF2": [8.4, 9.0, 9.5], "r²SCAN+rVV10": [8.2, 8.9, 9.4], "optB88-vdW": [7.0, 7.9, 8.5], "RPBE": [4.8, 6.1, 7.0], "range": [3.6, 2.9, 2.5], "range_without_RPBE": [1.4, 1.1, 1.0]}}, "backward": {"rev-vdW-DF2_zero_point_change_to_the_top_eV": -0.02, "rev-vdW-DF2_prefactor_over_the_top_at_300_°C_per_s": "7.8e+12", "log10_rate_constant_per_s": {"rev-vdW-DF2": [12.5, 12.6, 12.7], "r²SCAN+rVV10": [11.5, 11.8, 12.0], "optB88-vdW": [12.7, 12.7, 12.8], "RPBE": [11.1, 11.4, 11.7], "range": [1.6, 1.3, 1.1], "range_without_RPBE": [1.2, 0.9, 0.8]}}}, "in_rev-vdW-DF2": {"apart": {"AlH(CH3)2F*": "F to 1 Al; H to 1 Al", "AlH(CH3)2*": "Al to 2 Al and 1 Ti; C to 1 Al; H to 1 Al", "F*": "F to 2 Al"}, "along_the_path": {"before": {"eV_against_the_top_on_the_structures_mesh": -0.37, "parting_Al1–F10_Å": 1.89, "bonded": "Al to 2 Al and 1 Ti; F to 1 Al; H to 1 Al and 1 Ti"}, "top": {"eV_against_the_top_on_the_structures_mesh": 0.0, "parting_Al1–F10_Å": 2.31, "bonded": "Al to 2 Al and 1 Ti; F to 2 Al; H to 1 Al and 1 Ti"}, "after": {"eV_against_the_top_on_the_structures_mesh": -0.09, "parting_Al1–F10_Å": 3.13, "bonded": "Al to 2 Al and 1 Ti; F to 2 Al; H to 1 Al and 1 Ti"}}, "at_the_top": {"bonds_to_the_slab_Å": {"Al1–Ti(s)": [2.97], "Al1–Al(s)": [2.98, 3.15], "F10–Al(s)": [1.91, 2.14], "H11–Ti(s)": [1.82], "H11–Al(s)": [1.84]}, "own_bonds_Å": {"Al1–C2": 1.98, "Al1–C6": 1.98, "Al1–F10": 2.31, "Al1–H11": 1.89}, "bader_charge_e": -1.46, "bader_charges_e": {"Al1": 1.94, "C2": -0.71, "C6": -0.71, "F10": -0.99}, "work_function_eV": {"clean": 4.3, "with_it": 4.4}, "d_band_centre_of_the_bonded_atoms_when_clean_eV": 1.23, "largest_move_of_a_slab_atom_Å": 0.17, "wavenumbers_cm-1": "110i 60 72 88 118 130 136 147 154 189 199 335 516 565 579 583 632 648 715 958 1164 1178 1387 1390 1396 1402 1464 2909 2913 2976 2979 2986 2998", "structure_Å": "Al1 0.00 0.00 1.72; C2 -1.67 0.08 2.78; H3 -1.73 1.05 3.30; H4 -1.62 -0.70 3.56; H5 -2.61 -0.05 2.22; C6 1.62 0.14 2.85; H7 1.65 1.11 3.38; H8 2.58 0.03 2.32; H9 1.58 -0.64 3.62; F10 -0.04 -2.30 1.48; H11 1.07 -0.59 0.27; Ti(s) 0.19 -0.06 -1.24; Al(s) -1.29 -2.33 0.05; Al(s) -1.19 2.11 -0.02; Al(s) 1.53 -2.35 0.03"}}, "run_times": ["a search for a fragment's poses with the learned potential PET-MAD (95 atoms): 751 s on 16 vCPUs (Intel Xeon).", "a search for a step's saddles with the learned potential PET-MAD (95 atoms): 1,099 s on 16 vCPUs (AMD EPYC).", "rev-vdW-DF2 search for a saddle and its ends in our DFT code, with the learned potential PET-MAD choosing the steps, 2 runs (95 atoms): 319 to 483 s each on 16 vCPUs (AMD EPYC).", "rev-vdW-DF2 relaxation of a slab in our DFT code (84 atoms): 22 s on 16 vCPUs (AMD EPYC).", "rev-vdW-DF2 single point on a slab in our DFT code, with a search for lower electronic states, 3 runs (84 to 95 atoms): 16 to 228 s each on 16 vCPUs (AMD EPYC).", "r²SCAN+rVV10 single point on a slab in our DFT code, with a search for lower electronic states, 2 runs (84 to 95 atoms): 87 to 108 s each on 16 vCPUs (AMD EPYC).", "optB88-vdW single point on a slab in our DFT code, with a search for lower electronic states, 2 runs (84 to 95 atoms): 23 to 92 s each on 16 vCPUs (AMD EPYC, Intel Xeon).", "RPBE single point on a slab in our DFT code, with a search for lower electronic states, 2 runs (84 to 95 atoms): 21 to 31 s each on 16 vCPUs (AMD EPYC).", "searches for saddles and their ends with a learned potential, and not DFT (95 atoms): 9 s on one shared H100.", "rev-vdW-DF2 force constants of an adsorbate by finite differences in our DFT code, 2 runs (95 atoms): 303 to 532 s each on 16 vCPUs (AMD EPYC)."]}